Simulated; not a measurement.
{"title": "On InF₃(01-12), one In atom takes 1 tfac in exchange for the surface's halide", "sort": "ligand exchange", "process": "A model of a step in thermal atomic layer etching. Materials and reagents are varied systematically, so this pair needn't be a known or workable etch.", "surface": "InF₃(01-12). The reacting atom is one of the top In atoms, chosen for its low coordination. It starts with 6 F as neighbours, of which no F is terminal.", "notation": "Each energy is that of its equation's right side less the left, so it's negative where energy is released. What isn't in square brackets is a gas. tfac is trifluoroacetylacetonate.", "series": [{"series": "On fluorides and fluorinated surfaces, a metal atom takes 1 tfac in exchange for the surface's halide", "what_changes": "the surface", "here": "InF₃(01-12)"}, {"series": "On InF₃(01-12), one In atom takes 1 of an anionic ligand in exchange for the surface's halide", "what_changes": "the ligand", "here": "tfac"}, {"series": "On InF₃(01-12), one In atom takes one tfac after another", "what_changes": "their number", "here": 1}], "method": {"slab": "The slab was cut from the crystal, at r²SCAN+rVV10's lattice, as a stoichiometric and nonpolar one whose ending the learned potential PET-MAD chose. Both its sides were relaxed in r²SCAN+rVV10 before its lowest atoms were held. As it relaxed, the face rebuilt itself, so that its top octahedra share edges in pairs, and none has a terminal F. For this record DFT relaxed all but the 24 held atoms of the slab's 96 (In₂₄F₇₂), in a periodic cell of 11.46 by 11.74 Å at 61° (1.17 nm²) that is 30 Å high.", "dft": "Plane-wave PAW DFT in our DFT code, with a cutoff of 570 eV (around which the plane waves fade out), the Γ point alone, Gaussian smearing of 0.02 eV and a dipole correction. Each gas is one molecule in a box, at the same cutoff. Structures were converged on r²SCAN+rVV10's own forces, to 0.03 eV/Å unless a doubt says otherwise, by our optimiser, in which a learned potential only chooses the next point. Each energy is then a single point with a search for lower electronic states, magnetic ones included. The values in HSE06-D3(BJ), rev-vdW-DF2, RPBE and ωB97M-V are such single points on r²SCAN+rVV10's structures, and not those methods' own minima or saddles. RPBE has no dispersion term, so can put a state that dispersion binds, as it does a large adsorbed molecule, far too high. The values on a finer k-mesh are single points on the same structures.", "search": "Each changed surface was searched with the potential PET-MAD-S 1.6, learned from r²SCAN without spin, with D3(BJ) added, in 144 to 480 relaxations from random starts, short hot dynamics, ligands placed anew and hops of anions. Only forms in which every ligand is whole and bonded to the reacting atom, and no other metal atom has moved by over 1.6 Å, were counted. Those counts include a deeper search, from new starts and with more moves of anions, for the surface without its In atom and 3 F. The vacancy was also searched without the limit on moves, which found nothing over 0.1 eV below the given form. More starts were then made from these states' forms and their relatives' (with other ligands, or more or fewer, on this slab or a like one), and most were first relaxed and ranked with a second learned potential. Such a start led DFT to the given form of [the surface without its In atom and 3 F]. This record's counts and times leave out that ranking, and the starts that weren't kept. Molecules' shapes and spins were searched with the learned potential OrbMol-v2. DFT relaxed the lowest one or few of each, and its own lowest is given. A lower form may exist.", "crystal": "The bulk crystal is InF₃ in the space group R-3c, relaxed in r²SCAN+rVV10, with a 5×5×5 mesh of k-points."}, "known_errors": ["This sort missed our check against the temperatures at which chlorosilanes and TiCl₄ begin to etch fluoride powders, which tests only an order. Over 17 cases, the energy of an atom's whole removal from one flat face in r²SCAN+rVV10 put 28 of 38 like pairs (74%) in the measured order, where the mark was 75% and chance gives 50%. Those cases rest on seven slabs, and no other ligand or sort of surface was tested.", "A search with twice the effort and another seed led DFT to a form of one of the changed surfaces over 0.1 eV lower in 11 of 46 repeated cases (by up to 1.33 eV). Those repeats were made without any deeper search. On halides, slabs with 1.5 to 2.1 times the atoms changed 12 cases' energies by 0.076 eV on average (2.1% of their mean size), and by at most 0.22. VASP, on the same structures and where it found the same total moments, changed 26 cases' energies by 0.035 eV on average (1.3% of their mean size), and by at most 0.18. A finer k-mesh changed 24 cases' energies by 0.007 eV on average (0.2% of their mean size), and by at most 0.08.", "With two or more ligands on the atom, one search alone can miss a far lower form. ", "Molecules and crystals passed our check of the changes between like cases, against measured or tabulated enthalpies, which include the vibrations that these energies lack. r²SCAN+rVV10's mean errors, with their shares of the enthalpies' mean size, were 0.17 eV (5%) for 19 sublimations of halides, 0.10 eV (9%) for 13 gaseous dimers and adducts, 0.31 eV (33%) for 9 gas reactions that each exchange two to four F for Cl (half of it from InF₃ alone) and 0.33 eV (35%) for 4 reactions that form gaseous acetylacetonates. In the first two groups its values mostly lie above the enthalpies. On r²SCAN+rVV10's structures the four shares were 4, 8, 50 and 52% in HSE06-D3(BJ); 11, 10, 39 and 46% in rev-vdW-DF2; 43, 42, 41 and 53% in RPBE; 4, 5, 35 and 24% in ωB97M-V.", "Energies are electronic ones, extrapolated to no smearing, with no zero-point, thermal or entropy terms and no spin–orbit coupling. They hold for this slab and coverage, and the slab's size wasn't varied for this case.", "These are differences between minima. No barrier was calculated, nor any decomposition of the ligands, and each gas is the one written molecule, though some would condense or form larger ones."], "values": [{"quantity": "energy to take up the last ligand from its acid", "definition": "[the starting surface] + Htfac → [the surface with 1 tfac on its In atom and 1 F fewer] + HF", "eV": {"r²SCAN+rVV10": -0.4, "HSE06-D3(BJ)": -0.41, "rev-vdW-DF2": -0.28, "RPBE": 0.39, "ωB97M-V": -0.47, "r²SCAN+rVV10 on a finer k-mesh": -0.39}, "agreement": "The 4 methods with dispersion agree on the sign, and span 0.19 eV, or 47% of r²SCAN+rVV10's value. RPBE, without dispersion, has the opposite sign to r²SCAN+rVV10."}, {"quantity": "energy for the atom to leave with its ligands", "definition": "[the surface with 1 tfac on its In atom and 1 F fewer] → [the surface without its In atom and 3 F] + InF₂(tfac)", "eV": {"r²SCAN+rVV10": 4.41, "HSE06-D3(BJ)": 3.98, "rev-vdW-DF2": 3.45, "RPBE": 1.59, "ωB97M-V": 4.26, "r²SCAN+rVV10 on a finer k-mesh": 4.42}, "agreement": "The 4 methods with dispersion agree on the sign, and span 0.96 eV, or 22% of r²SCAN+rVV10's value. RPBE, without dispersion, has the same sign as r²SCAN+rVV10."}, {"quantity": "energy for the atom to leave as its plain halide", "definition": "[the starting surface] → [the surface without its In atom and 3 F] + InF₃", "eV": {"r²SCAN+rVV10": 4.86, "HSE06-D3(BJ)": 4.41, "rev-vdW-DF2": 3.85, "RPBE": 2.49, "ωB97M-V": 4.68, "r²SCAN+rVV10 on a finer k-mesh": 4.87}, "agreement": "The 4 methods with dispersion agree on the sign, and span 1.01 eV, or 21% of r²SCAN+rVV10's value. RPBE, without dispersion, has the same sign as r²SCAN+rVV10."}, {"quantity": "energy of the whole removal from this site", "definition": "[the starting surface] + Htfac → [the surface without its In atom and 3 F] + InF₂(tfac) + HF", "eV": {"r²SCAN+rVV10": 4.01, "HSE06-D3(BJ)": 3.57, "rev-vdW-DF2": 3.17, "RPBE": 1.98, "ωB97M-V": 3.79, "r²SCAN+rVV10 on a finer k-mesh": 4.02}, "agreement": "The 4 methods with dispersion agree on the sign, and span 0.84 eV, or 21% of r²SCAN+rVV10's value. RPBE, without dispersion, has the same sign as r²SCAN+rVV10."}, {"quantity": "energy of the whole removal from the bulk crystal", "definition": "[one In atom's share of the bulk crystal] + Htfac → InF₂(tfac) + HF", "eV": {"r²SCAN+rVV10": 2.83, "HSE06-D3(BJ)": 2.49, "rev-vdW-DF2": 2.26, "RPBE": 1.43, "ωB97M-V": 2.62}, "agreement": "The 4 methods with dispersion agree on the sign, and span 0.57 eV, or 20% of r²SCAN+rVV10's value. RPBE, without dispersion, has the same sign as r²SCAN+rVV10."}], "states": {"about": "All of these are r²SCAN+rVV10's, unless a key names another method. An atom's number is its place in the cell, and a bonded neighbour is any atom within about 1.3 times the sum of the covalent radii. A slab's gap and edges are those of the whole thin slab at its k-points, surface states and underside included, so they aren't the material's own. Where a molecule has no bound empty level, its LUMO is a state of its box. The dipole is the whole cell's, and is positive where its positive end is on top. Numbers differ from state to state. Positions are those of the reacting atom, its ligands and their bonded neighbours, or of the atoms around a vacancy, with the vacuum along +z.", "each": [{"state": "the starting surface", "formula": "In₂₄F₇₂", "bonded_neighbours_Å": {"In22": "F41 2.08, F42 2.08, F74 2.09, F86 2.09, F88 2.10, F91 2.13"}, "bonds_that_tie_it_to_the_surface_Å": {"In22": [2.08, 2.08, 2.09, 2.09, 2.1, 2.13]}, "bader_charges_e": {"In22": 2.23}, "gap_eV": {"r²SCAN+rVV10": 4.75, "HSE06-D3(BJ)": 6.19}, "band_edges_from_the_vacuum_eV": {"r²SCAN+rVV10": {"highest_filled": -9.62, "lowest_empty": -4.87}, "HSE06-D3(BJ)": {"highest_filled": -10.73, "lowest_empty": -4.55}}, "dipole_e_Å": -0.01, "positions_Å": "In22 2.01 -0.08 14.93; F41 0.46 1.10 15.64; F42 1.37 0.62 13.08; F74 3.32 1.38 15.64; F86 3.42 -1.03 13.72; F88 0.45 -1.48 14.90; F91 3.22 -1.28 16.20"}, {"state": "the surface with 1 tfac on its In atom and 1 F fewer", "formula": "In₂₄C₅H₄O₂F₇₄", "other_starts_relaxed_by_dft_lie_higher_by_eV": [0.05, 0.11, 0.18], "bonded_neighbours_Å": {"In22": "F42 2.05, F41 2.07, F90 2.08, F87 2.11, F74 2.11, O105 2.11"}, "bonds_that_tie_it_to_the_surface_Å": {"In22": [2.05, 2.07, 2.08, 2.11, 2.11]}, "ligands'_bonds_to_metal_atoms_Å": ["tfac: O96–In24 2.12, O105–In22 2.11"], "rise_from_its_starting_place_Å": -0.01, "bader_charges_e": {"In22": 2.21, "O96": -1.2, "O105": -1.24, "sum over the ligands": -0.65}, "gap_eV": {"r²SCAN+rVV10": 2.52, "HSE06-D3(BJ)": 3.33}, "band_edges_from_the_vacuum_eV": {"r²SCAN+rVV10": {"highest_filled": -6.98, "lowest_empty": -4.47}, "HSE06-D3(BJ)": {"highest_filled": -7.48, "lowest_empty": -4.15}}, "dipole_e_Å": 0.22, "positions_Å": "In22 1.88 -0.03 14.92; In24 4.48 -2.57 15.04; F41 0.27 1.04 15.66; F42 1.43 0.67 13.04; F74 3.24 1.44 15.59; F87 0.37 -1.49 14.67; F90 3.55 -0.97 14.11; O96 4.99 -2.39 17.09; C97 4.35 -2.66 18.14; C98 5.23 -3.38 19.18; F99 4.58 -3.66 20.32; F100 5.67 -4.54 18.67; F101 6.29 -2.63 19.48; C102 3.03 -2.41 18.46; C103 2.17 -1.67 17.62; C104 0.73 -1.51 17.97; O105 2.62 -1.16 16.54; H106 2.64 -2.77 19.40; H107 0.29 -0.64 17.49; H108 0.59 -1.45 19.05; H109 0.20 -2.40 17.63"}, {"state": "Htfac", "formula": "C₅H₅O₂F₃", "bonded_neighbours_Å": {"H1": "O11 1.02"}, "bader_charges_e": {"H1": 0.65, "O11": -1.19}}, {"state": "HF", "formula": "HF", "bonded_neighbours_Å": {"H1": "F2 0.92"}, "bader_charges_e": {"H1": 0.72, "F2": -0.72}}, {"state": "the surface without its In atom and 3 F", "formula": "In₂₃F₆₉", "other_starts_relaxed_by_dft_lie_higher_by_eV": [0.22, 0.49, 0.71, 0.75], "bonded_neighbours_Å": {"F41": "In21 2.05, In8 2.10", "In21": "F40 1.93, F34 2.05, F41 2.05, F81 2.09, F69 2.09", "F40": "In21 1.93", "F84": "In9 2.07, In23 2.17", "F72": "In20 2.10, In17 2.14", "In23": "F59 2.07, F75 2.09, F68 2.10, F87 2.10, F74 2.15, F84 2.17", "F87": "In23 2.10, In9 2.14", "In9": "F84 2.07, F77 2.09, F82 2.10, F88 2.10, F43 2.10, F87 2.14"}, "gap_eV": {"r²SCAN+rVV10": 3.93, "HSE06-D3(BJ)": 5.39}, "dipole_e_Å": -0.36, "positions_Å": "In9 -5.19 -0.58 14.92; In21 -0.12 1.24 14.42; In23 -7.16 -3.26 14.96; F40 -0.06 1.31 16.34; F41 1.30 0.51 13.12; F72 3.00 3.24 15.85; F84 -6.94 -1.30 14.07; F87 -6.02 -2.05 16.24"}, {"state": "InF₂(tfac)", "formula": "InC₅H₄O₂F₅", "bonded_neighbours_Å": {"In1": "F2 1.93, F3 1.93, O13 2.10, O4 2.10"}, "bader_charges_e": {"In1": 2.06, "F2": -0.71, "F3": -0.71, "O4": -1.2, "O13": -1.22}, "homo_lumo_gap_eV": {"r²SCAN+rVV10": 3.71, "HSE06-D3(BJ)": 4.55}, "positions_Å": "In1 7.37 11.64 8.08; F2 6.14 12.50 9.29; F3 7.57 12.20 6.24; O4 7.17 9.55 8.19; C5 8.06 8.79 8.69; C6 7.63 7.31 8.64; F7 7.40 6.95 7.37; F8 8.55 6.49 9.14; F9 6.50 7.15 9.34; C10 9.29 9.11 9.23; C11 9.83 10.40 9.35; C12 11.19 10.58 9.96; O13 9.26 11.48 8.98; H14 9.89 8.29 9.60; H15 11.85 10.99 9.20; H16 11.60 9.65 10.34; H17 11.13 11.32 10.76"}, {"state": "InF₃", "formula": "InF₃", "bonded_neighbours_Å": {"In1": "F4 1.92, F3 1.92, F2 1.92"}, "bader_charges_e": {"In1": 2.05, "F4": -0.68}}]}, "run_times": ["r²SCAN+rVV10 relaxation in our DFT code, with the learned potential PET-MAD choosing the steps, 15 runs (92 to 109 atoms): 27 to 253 s each on 16 vCPUs (AMD EPYC, AMD EPYC 9755, Intel Xeon).", "r²SCAN+rVV10 single point in our DFT code, with a search for lower electronic states, 19 runs (92 to 109 atoms): 34 to 265 s each on 16 vCPUs (AMD EPYC, AMD EPYC 9755, Intel Xeon).", "search for low forms with the learned potential PET-MAD and D3(BJ), 5 runs (92 to 109 atoms): 1,217 to 2,732 s each on 16 vCPUs (AMD EPYC, Intel Xeon).", "search for low forms with the learned potential PET-MAD and D3(BJ) (96 atoms): 1,426 s on 32 vCPUs (AMD EPYC).", "rev-vdW-DF2 single point in our DFT code, with a search for lower electronic states, 4 runs (92 to 109 atoms): 29 to 76 s each on 16 vCPUs (AMD EPYC, AMD EPYC 9755).", "RPBE single point in our DFT code, with a search for lower electronic states, 4 runs (92 to 109 atoms): 19 to 54 s each on 16 vCPUs (AMD EPYC, AMD EPYC 9755).", "HSE06-D3(BJ) single point in our DFT code, with a search for lower electronic states, 2 runs (92 to 96 atoms): 15 s each on one H200.", "ωB97M-V single point in our DFT code, with a search for lower electronic states, 2 runs (92 to 96 atoms): 20 to 52 s each on one H200.", "HSE06-D3(BJ) single point in our DFT code, with a search for lower electronic states, 2 runs (92 to 109 atoms): 12 to 16 s each on one H100.", "ωB97M-V single point in our DFT code, with a search for lower electronic states, 2 runs (92 to 109 atoms): 25 to 37 s each on one H100.", "search for a molecule's low forms with the learned potential OrbMol-v2, 4 runs (2 to 17 atoms): 16 to 101 s each on 8 vCPUs (AMD EPYC).", "r²SCAN+rVV10 relaxation of a molecule in our DFT code, with the learned potential OrbMol-v2 choosing the steps, 4 runs (2 to 17 atoms): 12 to 80 s each on 16 vCPUs (AMD EPYC, Intel Xeon).", "r²SCAN+rVV10 single point of a molecule in our DFT code, with a search for lower electronic states, 4 runs (15 to 17 atoms): 33 to 67 s each on 16 vCPUs (AMD EPYC, Intel Xeon).", "rev-vdW-DF2 single point of a molecule in our DFT code, with a search for lower electronic states, 2 runs (15 to 17 atoms): 20 to 27 s each on 16 vCPUs (AMD EPYC).", "RPBE single point of a molecule in our DFT code, with a search for lower electronic states, 2 runs (15 to 17 atoms): 10 to 15 s each on 16 vCPUs (AMD EPYC).", "HSE06-D3(BJ) single point of a molecule in our DFT code, with a search for lower electronic states (15 atoms): 19 s on one H200.", "ωB97M-V single point of a molecule in our DFT code, with a search for lower electronic states (15 atoms): 22 s on one H200.", "r²SCAN+rVV10 single point of a molecule in our DFT code, with a search for lower electronic states, 4 runs (2 to 4 atoms): 27 to 45 s each on 8 vCPUs (AMD EPYC, Intel Xeon).", "rev-vdW-DF2 single point of a molecule in our DFT code, with a search for lower electronic states, 2 runs (2 to 4 atoms): 18 to 21 s each on 8 vCPUs (AMD EPYC).", "RPBE single point of a molecule in our DFT code, with a search for lower electronic states, 2 runs (2 to 4 atoms): 9 to 11 s each on 8 vCPUs (AMD EPYC).", "HSE06-D3(BJ) single point of a molecule in our DFT code, with a search for lower electronic states, 2 runs (2 to 4 atoms): 19 to 23 s each on 8 vCPUs (AMD EPYC).", "ωB97M-V single point of a molecule in our DFT code, with a search for lower electronic states, 2 runs (2 to 4 atoms): 58 to 66 s each on 8 vCPUs (AMD EPYC).", "HSE06-D3(BJ) single point of a molecule in our DFT code, with a search for lower electronic states (17 atoms): 49 s on 16 vCPUs (AMD EPYC).", "ωB97M-V single point of a molecule in our DFT code, with a search for lower electronic states (17 atoms): 216 s on 16 vCPUs (Intel Xeon).", "r²SCAN+rVV10 single point of the bulk crystal in our DFT code, with a search for lower electronic states (8 atoms): 4 s on 16 vCPUs (AMD EPYC).", "rev-vdW-DF2 single point of the bulk crystal in our DFT code, with a search for lower electronic states (8 atoms): 5 s on 16 vCPUs (AMD EPYC).", "RPBE single point of the bulk crystal in our DFT code, with a search for lower electronic states (8 atoms): 4 s on 16 vCPUs (AMD EPYC).", "HSE06-D3(BJ) single point of the bulk crystal in our DFT code, with a search for lower electronic states (8 atoms): 83 s on 16 vCPUs (AMD EPYC).", "ωB97M-V single point of the bulk crystal in our DFT code, with a search for lower electronic states (8 atoms): 22 s on one H200."]}